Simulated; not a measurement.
{"defect": "a dangling bond on C, backed by three Si", "passivant": "H", "place": "0.9 Å into the 4H-SiC from interface 2, the C face, (000-1), of 4H-SiC under SiO₂", "stack": "SiO₂ on the polar faces of 4H-SiC (model 3)", "series": ["one dangling bond's passivants (at H188, a dangling bond on C, backed by three Si) in a stack of SiO₂ on the polar faces of 4H-SiC (model 3), by the passivant", "H on the dangling bonds in a stack of SiO₂ on the polar faces of 4H-SiC (model 3)"], "model": "The clean cell has 280 atoms and is 11.1 × 11.1 Å in the plane. It repeats 15 Å of 4H-SiC and 12 Å of amorphous SiO₂, with no vacuum. In the plane the 4H-SiC has r²SCAN's lattice constant (a = 3.078 Å). The film is one small, fully bonded network of about 2.2 g/cm³, which stands in for the glass. Interface 1 has 11 Si–O bonds to the film, with one C adatom on a hollow between three Si (the H3 site). Interface 2 has six C–Si and three C–O bonds to the film. The cell is one of 48 networks that were annealed by switching bonds under a model of springs, with eight H atoms on chosen sorts of site. The learned potential PET-MAD relaxed the lowest, and r²SCAN chose among eight for a low energy, a clean gap, a small field in the channel and a usual density. The cell was aged until 47 anneals and pushes with PET-MAD proposed nothing that r²SCAN put 0.01 eV lower. r²SCAN then relaxed its atoms and its period. A real interface has many local structures, and this is only one.", "method": "Plane-wave PAW DFT in our DFT code, with waves that fade out about a cutoff of 510 eV and end at 561, the one k-point (¼, ¼, ¼) and 0.01 eV of Gaussian smearing. The meta-GGA r²SCAN and the screened hybrid HSE06 each relaxed all the atoms, at a fixed lattice. The learned potential PET-MAD, which knows no charge, relaxed 12 starts of the bare defect and 13 with the passivant, and proposed their forms. Rough neutral single points, and then the relaxed states' orbitals, suggested which charges could be stable with the Fermi level between about -1.6 and 4.7 eV on HSE06's scale below. No charge past ±4 was tried, nor past ±2 in a cell that differs from the clean one only by an O atom or an added H. r²SCAN relaxed the likeliest forms, and any that were built by rule, with the charge +1, 0 or −1 when bare and +2 or 0 with the passivant. In each charge that the passivated one held, it also relaxed any new form among the lowest two that another learned potential found from those forms and 32 or more distortions. HSE06 relaxed the lowest of them, and further starts. Each charge's lowest state was then solved again with a free spin and a search for lower electronic states. A charge counts only if it stays at the defect, and its periodic images are removed by this study's own solution of Komsa and Pasquarello's model for layered dielectrics. The single points are only of the charges that HSE06 holds. So small a cell can't show a shallow level. A layer's band edges are calculated apart, in the same functional on a k-mesh, and lined up by the potential at its inner atoms. They are the bulk material's, and lack a thin layer's confinement, though a monolayer's are those of the lone sheet. A crystal's have r²SCAN's shift from spin–orbit coupling, which nothing else has, and a glass's lie in the tails of its bands. No energy has vibrations or temperature.", "known_errors": "Against 10 measured activation energies of H₂'s reaction with dangling bonds and of the H's loss, with zero-point terms, HSE06 was 0.35 eV off on average (16% of their size). That missed our marks, but beat predicting no change between like cases. The others' mean misses were: HISS 0.36 eV (17%), r²SCAN 0.39 eV (18%). At the Si and Ge of a channel, its barriers counted from H₂ in the gas were on average 0.33 eV too low (21%), and its energies to free an H atom 0.48 eV too high (18%). Some of the measured barriers count from H₂ dissolved in the oxide, which could move that first error by 0.1 eV (6%) either way. Those are all in Si, SiGe, SiC or SiO₂, and no other material's, passivant's or step's energy was checked. r²SCAN's anharmonic X–H stretches were on average 2.6% from 12 measured ones, some of them on free surfaces. That failed our check, as it did no better between like cases than predicting no change. Against 10 measured levels of dangling bonds at Si and SiC under SiO₂, HSE06 was 0.58 eV off on average (28% of the gap). That failed our check, as it did no better between like cases than predicting no change. On Si its +1/0 levels were on average 0.31 eV too low (28%), and its 0/−1 levels 0.13 eV too high (12%). On SiC those of a C adatom over a second-layer C, which may not be the measured centre, were 2.01 eV too high (62%). On the hollow site, which was tried afterwards, its +1/0 level was 0.43 eV too low (13%), and its 0/−1 level 0.92 eV too high (28%). Against 46 measured levels of main-group defects in bulk crystals, placed in the middle of such stacks' channels, HSE06 gave a value for 43, and was 0.13 eV off on average (7% of the gap). That missed our marks, but beat predicting no change between like cases. Against 24 measured levels of transition metals placed likewise, HSE06 was 0.18 eV off on average (13% of the gap). That passed our check. Against 9 measured levels in insulators, which are less surely assigned, HSE06 gave a value for 7, and was 0.54 eV off on average (8% of the insulator's calculated gap), mostly too low. That missed our marks, but beat predicting no change between like cases. Against 36 measured valence offsets at insulators, HSE06 was 0.73 eV off on average (36% of their size), mostly too low. That missed our marks, but beat predicting no change between like cases. HSE06's isotropic hyperfine couplings were a median of 22% from 9 measured ones. That missed our marks, but beat predicting no change between like cases. This stack's HSE06 barrier for holes from 4H-SiC into amorphous SiO₂, at its (0001) face, is 0.30 eV (11%) under the median of 4 laboratories' measurements, which span 1.1 eV. This stack's HSE06 barrier for electrons from the valence edge of 4H-SiC into amorphous SiO₂, at its (0001) face, is 1.05 eV (18%) under one laboratory's measurement. A 4×4 k-mesh moved r²SCAN's formation energies of seven defects by up to 0.03 eV (about 1%) in a stack on Si that is 12 Å wide, and a Si vacancy's by 0.18 eV (about 5%) in one of 11 Å. The search for forms had one round unless the method says two, and it can miss a lower one, above all in a glass. After one round, a harder search put some charge over 0.1 eV lower in r²SCAN in 18 of 70 random defects, by 0.55 eV on average (19% of those formation energies) and up to 1.3. After two, a third round did so in 8 of 50 others, by 0.47 eV on average (23% of those formation energies) and up to 1.0. A state with fewer than two unpaired electrons had our DFT code's light search for lower electronic states, and its standard one lowered none of 180 such states. In 139 defects, VASP's r²SCAN levels on the same structures differed by 0.02 eV on average (0.8% of the first layer's HSE06 gap). In 73 cases drawn at random, a wider search from another seed found a passivated form over 0.1 eV lower in r²SCAN for 21, by up to 3.44 eV (74% of its binding energy). In 69 cases, VASP's r²SCAN binding energy on the same structures differed by 0.03 eV on average (0.5%).", "notes": ["The passivated site is the clean stack's own, which was built round this H.", "In each charge the search preferred forms in which the passivant stays as a cap on that atom. One with other bonds can be lower.", "The lone interstitial: In HSE06's charge +1 it brings the new bonds Si110–H281 and C125–H281. In HSE06's charge −1 it brings the new bonds Si79–H281, Si80–H281, Si83–H281 and Si112–H281.", "Bare: At a level outside the gap of 4H-SiC, one of the two charges would in time give its carrier to those bands. It stays at the defect here, since this thin cell's gap is wider or its own atoms hold it.", "With the passivant: Other charges were tried only in r²SCAN, which gave none that HSE06 took up. This cell can't show a shallow level.", "The interstitial H that some binding energies count from isn't at the named place in every charge. In HSE06 its charge −1 lies 7.0 Å into the 4H-SiC."], "conventions": "Edges, levels and orbitals count from each functional's own valence edge of 4H-SiC, where that layer comes nearest to the bare defect, though a lone interstitial inside that layer counts from the edge at its own place. A built-in field makes that edge vary with depth, which moves any energy that changes the charge. A binding energy is what it takes to remove the passivant, and a reaction energy is negative where passivation gives energy off. An energy at an edge or at mid-gap has the Fermi level there in 4H-SiC, and each defect in its lowest held charge. Atoms keep their numbers in the clean stack, added ones follow those, and z runs across the layers. Each near atom is at its periodic image nearest the defect, so a bond may cross the cell's edge. An IAO charge is an atom's charge in our DFT code's intrinsic atomic orbitals.", "band_edges_eV": {"HSE06": {"4H-SiC": {"valence": 0.0, "conduction": 3.13}, "amorphous SiO₂": {"valence": -2.65, "conduction": 4.82}}, "HISS": {"4H-SiC": {"valence": 0.0, "conduction": 3.67}, "amorphous SiO₂": {"valence": -3.01, "conduction": 5.53}}, "TASK": {"4H-SiC": {"valence": 0.0, "conduction": 2.96}, "amorphous SiO₂": {"valence": -2.45, "conduction": 6.05}}, "r²SCAN": {"4H-SiC": {"valence": 0.0, "conduction": 2.6}, "amorphous SiO₂": {"valence": -2.22, "conduction": 4.14}}, "G₀W₀ from HSE06, in the bulk crystal, on HSE06's scale, with no like correction to the defect's levels": {"known_error": "G₀W₀'s edges aren't shown to be better than the hybrids'. It has no vertex terms or vibrations, its gap of Si is 1.41 eV, or 26% over the 1.12 measured at room temperature, and a start from r²SCAN made seven crystals' gaps 6 to 15% narrower.", "4H-SiC": {"valence": -0.68, "conduction": 3.01}}}, "binding_energy_eV": {"against a free H atom": {"with both in charge 0": {"HSE06": 4.38, "HISS": 4.42, "r²SCAN": 4.32}, "at the valence edge": {"HSE06": 4.38, "HISS": 4.42, "r²SCAN": 4.32}, "at mid-gap": {"HSE06": 4.38, "HISS": 4.42, "r²SCAN": 4.32}, "at the conduction edge": {"HSE06": 3.21, "HISS": 3.12, "r²SCAN": 3.29}}, "against interstitial H, as found at one place 5.0 Å into the 4H-SiC": {"at the valence edge, where HSE06 gives that the charge +1": {"HSE06": 2.57, "r²SCAN": 2.86}, "at mid-gap, where HSE06 gives that the charge +1": {"HSE06": 4.13, "r²SCAN": 4.16}, "at the conduction edge, where HSE06 gives that the charge −1": {"HSE06": 1.99, "r²SCAN": 2.13}}}, "reaction_energy_at_mid-gap_eV": {"exchanging atoms with H₂ molecules": {"HSE06": -2.12, "HISS": -2.16, "r²SCAN": -1.98}}, "effect on the gap of 4H-SiC": {"bare, it has a deep level in the gap; with the passivant, it is neutral across the gap": ["HSE06", "HISS", "r²SCAN"]}, "lowest_held_charges_as_the_Fermi_level_rises_through_that_gap": {"bare": {"HSE06": ["0", "−1"], "HISS": ["0", "−1"], "TASK": ["0", "−1"], "r²SCAN": ["0", "−1"]}, "passivated": {"HSE06": ["0"], "HISS": ["0"], "r²SCAN": ["0"]}}, "charge_transition_levels_eV": {"bare": {"+1/0": {"HSE06": -0.08, "HISS": -0.03, "TASK": -0.29}, "0/−1": {"HSE06": 1.96, "HISS": 2.37, "TASK": 1.62, "r²SCAN": 1.58}}, "passivated": "No deep level was found."}, "agreement_of_the_functionals": {"spread_of_the_binding_energy_at_mid-gap": "0.10 eV, or 2% of HSE06's binding energy", "all_give_the_reaction_with_the_elements_one_sign": true, "all_give_one_effect_on_the_gap": true}, "bare_at_mid-gap_in_HSE06": [{"charge": "0", "net_spin_moment_mu_B": 1, "atoms": [{"atom": "C14", "bonds_angstrom": {"Si28": 1.832, "Si25": 1.837, "Si18": 1.837}, "bond_angles_degrees": [114.4, 115.5, 115.6], "iao_charge": -0.82, "iao_charge_in_the_clean_stack": -1.0}], "largest_move_of_a_host_atom_angstrom": {"within 5 Å": 0.13, "beyond": 0.06}, "hirshfeld_spins": {"C14": 0.61}, "hyperfine_couplings_MHz": [{"atom": "C14", "isotope": "C-13", "isotropic": 106.3, "principal_values": [40.9, 40.9, 237.1]}, {"atom": "Si28", "isotope": "Si-29", "isotropic": 32.9, "principal_values": [31.6, 32.0, 35.1]}, {"atom": "Si25", "isotope": "Si-29", "isotropic": 33.1, "principal_values": [31.8, 32.3, 35.1]}, {"atom": "Si18", "isotope": "Si-29", "isotropic": 31.0, "principal_values": [30.0, 30.1, 33.0]}], "localised_orbitals": [{"eV": 2.41, "spin": "down", "filling": 0.0, "share_on_the_near_atoms": 0.88, "largest_shares": {"C14": 0.55}}], "included_correction_for_periodic_images_eV": 0.0}], "passivated_in_HSE06": [{"charge": "0", "net_spin_moment_mu_B": 0, "atoms": [{"atom": "C14", "bonds_angstrom": {"H188": 1.089, "Si28": 1.856, "Si18": 1.857, "Si25": 1.859}, "bond_angles_degrees": [106.3, 107.9, 107.9, 110.8, 111.6, 112.0], "iao_charge": -1.0, "iao_charge_in_the_clean_stack": -1.0}, {"atom": "H188", "bonds_angstrom": {"C14": 1.089}, "iao_charge": 0.21, "iao_charge_in_the_clean_stack": 0.21}], "distances_across_the_defect_angstrom": {"C14–H188": 1.09}, "largest_move_of_a_host_atom_angstrom": {"within 5 Å": 0.01, "beyond": 0.0}, "included_correction_for_periodic_images_eV": 0.0, "near_atoms_angstrom": {"C14": [-0.02, -0.01, 0.54], "H188": [0.02, 0.01, -0.54], "Si18": [1.68, 0.48, 1.12], "Si28": [-1.28, 1.23, 1.1], "Si25": [-0.46, -1.74, 1.07], "O266": [-0.37, 1.14, -2.33], "O228": [-1.29, -1.2, -2.13], "H189": [2.89, -0.77, -0.6], "C3": [2.94, -0.76, 0.5], "C4": [2.12, 2.19, 0.55], "H185": [2.12, 2.21, -0.55], "C13": [0.82, -2.97, 0.48], "H186": [-2.98, 0.73, -0.58], "H187": [0.85, -2.94, -0.61], "C10": [-3.0, 0.73, 0.51], "Si207": [-0.78, -0.14, -3.2], "C40": [-0.46, -1.74, 2.97], "C33": [1.69, 0.48, 3.0], "C43": [-1.29, 1.24, 2.98]}}], "hydrogen's_vibrations_in_r²SCAN": {"charge": "0", "stretches_with_only_that_bond's_atoms_moving_per_cm": [{"bond": "C14–H188", "length_angstrom": 1.089, "with_H": {"harmonic": 3123, "anharmonic_fundamental": 3013}, "with_D": {"harmonic": 2293, "anharmonic_fundamental": 2233}}], "harmonic_modes_of_its_H_with_all_other_atoms_held_per_cm": [898, 915, 3019], "their_zero_point_energy_eV": {"H": 0.3, "D": 0.212}}, "charges_tried_and_not_held_with_the_passivant": {"r²SCAN": {"+2": "a hole lay in the stack's own filled states, wholly or in part"}}, "run_times": ["r²SCAN relaxation in our DFT code, 25 runs (279 to 281 atoms): 40 to 1,062 s each on 16 vCPUs (AMD EPYC, AMD EPYC 9755, AMD EPYC 9R45, Intel Xeon, Intel Xeon 6975P-C).", "search of the defect's forms with the learned potential PET-MAD, 4 runs (279 to 281 atoms): 231 to 467 s each on 16 vCPUs (AMD EPYC, Intel Xeon).", "r²SCAN single point with a search for lower states in our DFT code, 9 runs (279 to 281 atoms): 90 to 1,009 s each on 16 vCPUs (AMD EPYC, AMD EPYC 9755, AMD EPYC 9R45, Intel Xeon 6975P-C).", "r²SCAN rough single points on the proposed forms in our DFT code, 10 runs (279 to 281 atoms): 50 to 150 s each on 16 vCPUs (AMD EPYC, AMD EPYC 9R45, Intel Xeon, Intel Xeon 6975P-C).", "HSE06 relaxation in our DFT code, 10 runs (279 to 281 atoms): 210 to 2,324 s each on 16 vCPUs (AMD EPYC, Intel Xeon, Intel Xeon 6975P-C).", "HSE06 single point with a search for lower states in our DFT code (280 atoms): 31 s on one H200.", "HSE06 single point with a search for lower states in our DFT code, 4 runs (279 to 280 atoms): 483 to 1,474 s each on 32 vCPUs (AMD EPYC, AMD EPYC 9755, Intel Xeon).", "HISS single point with a search for lower states in our DFT code, 4 runs (279 to 280 atoms): 571 to 1,081 s each on 32 vCPUs (AMD EPYC, Intel Xeon).", "HISS single point with a search for lower states in our DFT code (280 atoms): 70 s on one H200.", "TASK single point with a search for lower states in our DFT code, 4 runs (279 to 280 atoms): 89 to 1,025 s each on 16 vCPUs (AMD EPYC, Intel Xeon).", "relaxations with a learned potential, and not DFT, 7 runs (280 to 281 atoms): 6 to 18 s each on one shared H100.", "r²SCAN displacements of hydrogen in our DFT code (280 atoms): 433 s on 16 vCPUs (Intel Xeon).", "HSE06 relaxation in our DFT code (281 atoms): 22 s on one H100.", "HSE06 single point with a search for lower states in our DFT code, 3 runs (281 atoms): 33 to 51 s each on one H100."]}